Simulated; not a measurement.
{"property": "capture of carriers at a defect's level", "host": "monoclinic HfO₂", "formula": "HfO2", "space_group": "P2_1/c", "defect": "Al on a site of Hf next to In on a site of Hf", "symbol": "Al_Hf–In_Hf", "level": "(-1/-2)", "series": ["Capture at the levels of Al_Hf–In_Hf in monoclinic HfO₂", "Capture at the (-1/-2) level of Al_Hf in monoclinic HfO₂, alone and with a neighbouring defect", "Capture at the (-1/-2) level of In_Hf in monoclinic HfO₂, alone and with a neighbouring defect"], "method": "Every value is calculated by DFT, and not measured, in our plane-wave PAW DFT code. Each is under its method's name: the screened hybrid HSE06; DD-r²SCAN, which is r²SCAN with a share of 1/ε∞ = 0.22 of unscreened exact exchange; the middle-range hybrid HISS; or plain r²SCAN, whose gap is too narrow. The cell has 144 sites, on r²SCAN's lattice, with one mean-value k-point and smooth cutoffs centred on 510 eV (HSE06 and HISS) and 540 eV (DD-r²SCAN and r²SCAN). Each charge's start came from a search of many sites, shapes and spins in r²SCAN and HSE06, on an earlier build. HSE06 relaxed those starts. To find two states that a downhill path joins, one charge's structure is then given the other charge and relaxed. Each method relaxed both states at those spins, and followed each along the line through the minima, with closed shells kept unpolarised. Lower electronic states were searched for at both minima's structures, and not at the other points. The points take a looser SCF tolerance than the default, which moved a test's energy by under 0.2 meV. Where the carrier leaves its orbital on the defect, the difference of the two curves is extended as a straight line. Levels have Kumagai and Oba's correction (Phys. Rev. B 89, 195205), and count from that method's own band edges. The ions beyond the cell are added, as a second vibration that a point charge displaces, to the relaxation energies, Huang–Rhys factors, light, barriers and cross-sections. Cross-sections follow Alkauskas, Yan and Van de Walle (Phys. Rev. B 90, 075202), on each method's anharmonic curves. All take HSE06's electron–phonon coupling with the bands within 26 meV of the edge, uncorrected for the cell's charge, and a point charge's Sommerfeld factor at HSE06's harmonic mean mass. That analysis is by our own code. There is no spin–orbit coupling, dispersion term, vibrational entropy or narrowing of the gap by vibrations.", "lab_check": {"result": "This kind missed most of the marks that were set before it was compared with measurements. Only its levels passed. The figures are HSE06's, mostly for Si, Ge and GaN, and no gate oxide or silicon nitride was checked.", "levels": "Passed in HSE06 and DD-r²SCAN, and missed in the other two. 55 of 57 were found, and missed by 0.13 eV on average (10% of the gap), and by up to 0.67. DD-r²SCAN's missed by 0.13, HISS's by 0.18 and r²SCAN's by 0.28. Differences within a host missed by 0.14 eV, which is 90% of their mean size, though those over 0.2 eV had the right sign in 93% of pairs. The only three in oxides (Ga₂O₃ and ZnO) were all about 0.4 eV too shallow (34 to 71% of their depth). HSE06's gaps of GaN and AlN are 8% too narrow, and the other hybrids' 5 to 16% too wide. Oxides' gaps may be further off.", "relaxation_energies": "Missed. 20 were too large by 0.17 eV on average (53% of the measured mean), as an offset and not a factor, and the other hybrids' were larger still. In GaN about 0.07 eV of that comes from how the measured ones are defined. Changes within a host were good to 28%, and those over 0.1 eV had the right sign in 96% of pairs. Ten phonon energies were 37% too low, largely as they leave out the ions beyond the cell.", "light": "Missed. All 16 energies were too low, by 0.45 eV on average (17%; DD-r²SCAN's missed by 12% and HISS's by 11%) and by up to 1.3 in ZnO, though changes over 0.2 eV within a host all had the right sign. Ten widths in GaN were within 11% on average, but their order was unreliable.", "cross_sections": "Missed badly. 30 of 44 got a value. The 16 that release under three times their relaxation energy were off by a median factor of 10, and by up to 10⁵. The other 14 were off by a median factor of about 6,000, and by up to 10¹⁰ or more, nearly all too low, as were all 7 at attractive centres.", "barriers": "Missed. The cross-sections' own had a value for only 11, which missed by 0.02 eV on average, or as much as their size. Of the 16 classical barriers on the curves, 8 were under 0.1 eV, and the rest were 0.12 to 2.3 eV. So a high barrier or a small cross-section here doesn't show that the real capture is slow."}, "known_error": "A random sample, of 69 levels of 25 defects, was repeated in HSE06 in a cell about twice as large, at one k-point. In gaps over 2 eV the levels moved by 0.3% of the gap on average, the relaxation energies by 1.5% of their mean and the barriers by 5% of theirs. In narrower gaps those were 1.3%, 7% and 27%, the last mostly in a few cases. Cross-sections typically moved under twofold, but at worst by over 10⁵ (in Ge). By the later, fuller set of those repeats, about one in nine distances between the minima, and one in seven Huang–Rhys factors, moved by 10% or more. Searching 26 crossings in all coordinates changed their barriers by about 20% of their mean, and lowered 5 by over 0.1 eV. In a small cell, VASP's HSE06 repeated 172 sums of the two relaxation energies to 0.3% of their mean in the wider gaps, and to 0.5% in the narrower. In one more it ended in another electronic state, and was 55% higher. A barrier that rests on an extended curve is rough. Searching 61 defects again, with three times the random moves, found a lower state at 7 of their 183 stable charges (4%).", "definitions": "Q is the mass-weighted distance along the straight line from the higher charge's minimum (x = 0) to the lower's (x = 1). A charge's relaxation energy is its energy at the other's structure above its own minimum. Its phonon energy is from the cell's curvature along Q about that minimum, and its Huang–Rhys factor counts the phonons in its relaxation. A barrier on the curves is the least classical energy at which the two states meet, with the carrier at its band's edge. Tunnelling or a crossing off the line can make a real activation energy far lower, and a repulsive centre's field adds to it. Marcus's is (released − λ)²/4λ, for the mean relaxation energy λ, where the two are within twofold. A capture is inverted if it releases more than the final charge's relaxation energy. Light's energies are vertical ones, between the level and that band's edge. They're given where they lie in the gap and both charges keep the carrier on the defect, and don't show that it glows. A width is at half height, for a Gaussian. It takes one vibration along the line for all those in the cell, and so is narrower than they would give wherever soft and stiff ones both take part. A cross-section is for direct capture by many phonons alone, into one final structure, and is the coefficient over √(3kT/m), with the density-of-states mass. It leaves out capture through excited or hydrogen-like states, other vibrations, Auger capture and light, so a real one can be far larger. The carrier is taken to be in its band, though many oxides trap holes by themselves. A host's atom between the sites, with an empty site beside it, has sometimes just swung aside by about 1 Å, with its bonds whole. A small v is a vacancy.", "notes_with_values_in_HSE06_unless_they_name_another_method": ["In this host HSE06 traps a hole with no defect, about 0.11 eV from its band's edge. So a defect binds one only by as much as its level is deeper than that.", "Some of these results are doubtful; see the notes after them."], "band_gap_eV": {"HSE06": 5.72, "DD-r²SCAN": 6.58, "HISS": 6.58, "r²SCAN": 4.59}, "level_above_valence_band_eV": {"HSE06": 1.28, "DD-r²SCAN": 1.72, "HISS": 1.75, "r²SCAN": 0.6}, "distance_between_the_minima_u½Å": {"HSE06": 3.63, "DD-r²SCAN": 3.75, "HISS": 3.96, "r²SCAN": 2.95}, "longest_move_of_an_atom_Å": {"HSE06": 0.31, "DD-r²SCAN": 0.3, "HISS": 0.3, "r²SCAN": 0.25}, "part_of_each_relaxation_energy_from_ions_beyond_the_cell_eV": 0.28, "states": [{"charge": -1, "net_spin_μB": 1, "structure_in_HSE06": "One Al lies 0.35 Å from a 7-fold site of Hf, with 6 O at 1.84 to 2.18 Å. One In lies on a 7-fold site of Hf, with 7 O at 2.08 to 2.66 Å. Those two atoms are 4.05 Å apart.", "relaxation_is_a_rough_one_from_an_extended_curve_in": "HSE06, DD-r²SCAN and r²SCAN", "relaxation_energy_eV": {"HSE06": 1.22, "DD-r²SCAN": 1.34, "HISS": 1.45, "r²SCAN": 0.93}, "phonon_energy_meV": {"HSE06": 27, "DD-r²SCAN": 27, "HISS": 27, "r²SCAN": 26}, "Huang_Rhys_factor": {"HSE06": 38.0, "DD-r²SCAN": 42.0, "HISS": 46.0, "r²SCAN": 29.0}}, {"charge": -2, "net_spin_μB": 0, "structure_in_HSE06": "One Al lies on a 7-fold site of Hf, with 6 O at 1.85 to 2.12 Å. One In lies on a 7-fold site of Hf, with 7 O at 2.10 to 2.55 Å. Those two atoms are 3.68 Å apart.", "relaxation_energy_eV": {"HSE06": 1.88, "DD-r²SCAN": 1.95, "HISS": 2.07, "r²SCAN": 1.47}, "phonon_energy_meV": {"HSE06": 36, "DD-r²SCAN": 36, "HISS": 36, "r²SCAN": 37}, "Huang_Rhys_factor": {"HSE06": 47.0, "DD-r²SCAN": 50.0, "HISS": 53.0, "r²SCAN": 36.0}}], "electron_capture": {"reaction": "Al_Hf–In_Hf(-1) + e⁻ → Al_Hf–In_Hf(-2)", "centre": "repulsive", "energy_released_eV": {"HSE06": 4.44, "DD-r²SCAN": 4.86, "HISS": 4.82, "r²SCAN": 3.98}, "Marcus's_barrier_eV": {"HSE06": 1.35, "DD-r²SCAN": 1.57, "HISS": 1.33, "r²SCAN": 1.61}, "emitted_light_eV": {"HSE06": 2.56, "DD-r²SCAN": 2.9, "HISS": 2.75, "r²SCAN": 2.51}, "its_width_at_0_K_eV": {"HSE06": 0.66, "DD-r²SCAN": 0.66, "HISS": 0.66, "r²SCAN": 0.63}, "absorbed_light_that_frees_the_carrier_eV": {"HISS": 6.27}, "direct_multiphonon_cross_section_at_300_K_cm²": {"HSE06": "under 1e-24", "DD-r²SCAN": "under 1e-24", "HISS": "under 1e-24", "r²SCAN": "under 1e-24"}, "in_HSE06": {"coupling_eV_per_u½Å": 0.01, "coupling_taken_at": "Al_Hf–In_Hf(-1)", "Sommerfeld_factor_at_300_K": 0.009}}, "hole_capture": {"reaction": "Al_Hf–In_Hf(-2) + h⁺ → Al_Hf–In_Hf(-1)", "centre": "attractive", "energy_released_eV": {"HSE06": 1.28, "DD-r²SCAN": 1.72, "HISS": 1.75, "r²SCAN": 0.6}, "barrier_rests_on_an_extended_curve_in": "HSE06, DD-r²SCAN, HISS and r²SCAN", "barrier_on_the_curves_eV": {"HSE06": 0.0, "DD-r²SCAN": 0.04, "HISS": 0.03, "r²SCAN": 0.03}, "Marcus's_barrier_eV": {"HSE06": 0.01, "DD-r²SCAN": 0.0, "HISS": 0.0, "r²SCAN": 0.08}, "emitted_light_eV": {"HISS": 0.31}, "absorbed_light_that_frees_the_carrier_eV": {"HSE06": 3.16, "DD-r²SCAN": 3.68, "HISS": 3.83, "r²SCAN": 2.07}, "doubts_on_the_cross_section": "A value over 1.4e-14 cm² passes what s-wave scattering allows at 300 K, so it only shows that the capture is very fast.", "direct_multiphonon_cross_section_at_300_K_cm²": {"HSE06": 1.1e-12, "DD-r²SCAN": 3.9e-13, "HISS": 6.2e-13, "r²SCAN": 2.3e-13}, "its_range_among_the_hybrids_in_decades": 0.5, "in_HSE06": {"coupling_eV_per_u½Å": 0.027, "coupling_taken_at": "Al_Hf–In_Hf(-1)", "Sommerfeld_factor_at_300_K": 30.0, "coefficient_at_300_K_cm³_per_s": 7.2e-06, "cross_section_cm²": {"150 K": 2.4e-12, "450 K": 6.5e-13}, "its_activation_energy_near_300_K_eV": -0.03}}, "agreement_between_methods": {"the_level_lies": {"in the gap's lower half": "HSE06, DD-r²SCAN, HISS and r²SCAN"}, "the_lower_barrier_on_the_curves_is": {"the hole's": "HSE06, DD-r²SCAN, HISS and r²SCAN"}, "the_electron's_capture_is": {"inverted": "HSE06, DD-r²SCAN, HISS and r²SCAN"}, "the_hole's_capture_is": {"inverted": "HSE06, DD-r²SCAN and HISS", "not inverted": "r²SCAN"}, "range_of_λ_among_the_hybrids_as_percent_of_its_mean": 13}, "atoms_in_HSE06": {"orbital_that_takes_the_carrier": "By Löwdin's projections at x = 0.5 and one k-point, which can make like atoms differ, it has 46% on O2 (mostly p) and 32% on O13 (mostly p), and 5% on the half of the atoms that is furthest from the defect.", "bonds_and_near_distances_that_change_most_Å_from_-1_to_-2": ["O2–In1 2.661 → 2.148", "O2–O13 2.15 → 2.54", "O12–In1 2.365 → 2.549", "O10–In1 2.233 → 2.395", "O3–Al1 1.930 → 2.091", "Hf1–O14 2.120 → 2.200", "Hf2–O13 2.110 → 2.032"], "columns": "atom | place at x = 0, in Å from the defect's middle | move to x = 1, in Å | moments at x = 0 and 1, in μB | Bader charges likewise", "nearest_atoms": ["Al1 | -1.42 -1.40 0.34 | 0.08 0.13 -0.06 | 0.01 0.00 | 2.59 2.59", "In1 | 1.42 1.40 -0.34 | -0.17 -0.13 -0.01 | 0.01 0.00 | 2.02 2.03", "O1 | 0.20 -2.26 0.41 | 0.01 0.00 0.01 | 0.01 0.00 | -1.46 -1.46", "O2 | -0.84 0.05 -0.68 | 0.29 0.10 0.04 | 0.57 0.00 | -1.09 -1.47", "O3 | -2.49 -2.69 1.30 | 0.00 0.00 0.00 | 0.00 0.00 | -1.49 -1.46", "O4 | -0.75 -0.56 1.95 | 0.03 0.01 0.02 | 0.01 0.00 | -1.44 -1.44", "O5 | -2.14 -2.50 -1.23 | 0.03 0.04 -0.01 | 0.00 0.00 | -1.47 -1.48", "O6 | 0.22 2.92 0.43 | 0.02 0.04 -0.01 | 0.00 0.00 | -1.33 -1.34", "O7 | 2.07 -0.04 1.08 | 0.04 -0.01 0.03 | 0.01 0.00 | -1.37 -1.38", "O8 | 0.63 2.06 -2.21 | -0.02 0.02 -0.04 | 0.00 0.00 | -1.34 -1.35", "O9 | -3.03 -0.11 1.04 | 0.07 -0.01 -0.05 | 0.00 0.00 | -1.46 -1.47", "O10 | 3.04 2.57 -1.35 | -0.02 -0.03 0.01 | 0.00 0.00 | -1.40 -1.40", "O11 | 2.52 -0.15 -1.55 | 0.02 -0.02 0.00 | 0.00 0.00 | -1.39 -1.39", "O12 | 2.61 2.53 1.36 | 0.01 0.01 0.02 | 0.00 0.00 | -1.40 -1.39", "O13 | -2.73 0.06 -1.71 | -0.10 0.01 -0.05 | 0.34 0.00 | -1.16 -1.36", "Hf1 | -1.06 0.99 -2.58 | -0.02 -0.06 0.09 | 0.00 0.00 | 2.76 2.76", "Hf2 | -3.24 -1.59 -2.93 | -0.01 0.04 0.00 | 0.01 0.00 | 2.76 2.75", "O14 | -1.72 2.48 -3.94 | -0.01 -0.01 0.01 | 0.00 0.00 | -1.41 -1.41"]}, "curves_in_HSE06": {"columns": "x | Q in u½Å | the cell's energy in eV above its own minimum, of Al_Hf–In_Hf(-1) | of Al_Hf–In_Hf(-2). Brackets mark a point that the curve leaves out, as one charge's electrons are changing their state there or before it, and a dash one that wasn't obtained.", "points": ["-1.28 | -4.66 | 2.632 | (7.934)", "-0.98 | -3.57 | 1.431 | 6.115", "-0.68 | -2.47 | 0.629 | 4.383", "-0.37 | -1.34 | 0.170 | 2.920", "0.00 | 0.00 | 0.000 | 1.601", "0.25 | 0.91 | 0.067 | 0.932", "0.50 | 1.82 | 0.250 | 0.436", "0.75 | 2.72 | 0.520 | 0.117", "1.00 | 3.63 | (0.834) | 0.000", "1.28 | 4.65 | (1.128) | 0.184", "1.49 | 5.42 | – | 0.647", "1.69 | 6.14 | – | 1.457", "1.87 | 6.80 | – | 2.669"]}, "host_crystal": {"primitive_cell_Å": ["5.1136 0.0000 -0.0068", "0.0000 5.1816 0.0000", "-0.8647 0.0000 5.2237"], "supercell_matrix": [[-1, 2, -1], [1, 2, 1], [2, -1, -1]], "nearest_image_Å": 12.4, "means_over_directions_in_r²SCAN": {"optical_permittivity": 4.55, "static_permittivity": 17.6, "mean_longitudinal_optical_phonon_meV": 83}, "masses_of_one_band_and_valley_in_HSE06": {"electron": {"density_of_states": 1.6, "harmonic_mean": 1.3}, "hole": {"density_of_states": 3.1, "harmonic_mean": 2.7}}}, "notes_on_the_results": {"notes_with_values_in_HSE06_unless_they_name_another_method": ["Al_Hf–In_Hf(-1) is never the lowest charge (a negative U), by at least 0.31 eV: 0 and -2 are equal at 1.59 eV from the valence band's edge."]}, "run_times": ["HSE06 relaxation and search for lower electronic states in our DFT code, 3 runs (144 atoms): 33 to 39 s each on one H100.", "HSE06 in our DFT code: both charges' relaxations, the points of both curves, and the searches for lower electronic states (144 atoms): 261 s on one H100.", "HSE06 relaxation of the perfect supercell, and band edges in the primitive cell, in our DFT code (144 atoms): 19 s on one H200.", "HSE06 electron–phonon couplings with the band edges in our DFT code (144 atoms): 161 s on one H100.", "DD-r²SCAN in our DFT code: both charges' relaxations, the points of both curves, and the searches for lower electronic states (144 atoms): 301 s on one H100.", "DD-r²SCAN relaxation of the perfect supercell, and band edges in the primitive cell, in our DFT code (144 atoms): 17 s on one H200.", "HISS in our DFT code: both charges' relaxations, the points of both curves, and the searches for lower electronic states (144 atoms): 329 s on one H100.", "HISS relaxation of the perfect supercell, and band edges in the primitive cell, in our DFT code (144 atoms): 49 s on one H200.", "r²SCAN in our DFT code: both charges' relaxations, the points of both curves, and the searches for lower electronic states (144 atoms): 1,122 s on 32 vCPUs (Intel Xeon 6975P-C).", "r²SCAN relaxation of the perfect supercell, and band edges in the primitive cell, in our DFT code (144 atoms): 20 s on 32 vCPUs (AMD EPYC)."]}